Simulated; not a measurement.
{"formula": "Al4TiO8", "space_group": "C2/m", "property": "band gap under pressure", "method": {"name": "r²SCAN, from cells of slightly less and more volume with the shape and atoms relaxed, at 0 K", "program": "dft", "known_error": "In our tests of r²SCAN on nine mostly stiff crystals without moments, the gap's dE/d ln V was on average 1.0 eV from the measured one and its dE/dP 7 meV per GPa, though a soft crystal's error per GPa can be many times that."}, "notes": ["The remaining notes are on the crystal's structure and ground state.", "The gap in r²SCAN is typically 20 to 30% too narrow, by our tests."], "structure": {"cell": {"a": 11.724, "b": 2.935, "c": 9.248, "beta": 123.82}, "sites": [["Al", "4i", 0.238, 0, 0.6323], ["Al", "4i", 0.4631, 0, 0.2892], ["Ti", "2a", 0, 0, 0], ["O", "4i", 0.1047, 0, 0.6846], ["O", "4i", 0.1702, 0, 0.2259], ["O", "4i", 0.3564, 0, 0.5435], ["O", "4i", 0.439, 0, 0.0834]], "relaxed_in": "r²SCAN", "starting_structure": "a calculated one, made by putting other elements into a structure from the Materials Project or the Crystallography Open Database and relaxing it with the learned potential PET-OMat"}, "values": {"gap_slope_with_pressure_meV_per_GPa": 12.4, "gap_slope_with_log_volume_eV": -2.21, "least_direct_gap_slope_with_log_volume_eV": -2.34, "hydrostatic_bulk_modulus_GPa": 178}, "ground_state": {"method": "r²SCAN", "program": "dft", "energy_above_hull_meV_per_atom": 21, "band_gap_eV": 2.91, "magnetic_order": "none"}, "notes_on_the_results": {"notes": ["With 2% less and more volume (steps of 0.02 in ln V), and the shape and atoms relaxed, the pressure changes by +3.67 and −3.47 GPa, which is a bulk modulus of 178 GPa. Each 1% of volume changes a by 0.52%, b by 0.20% and c by 0.23%, and the angles too.", "The r²SCAN gap changes by +43 meV when squeezed and by −45 meV when stretched, so dE/d ln V is −2.21 eV and dE/dP is 12.4 meV per GPa.", "The least direct gap changes by +46 meV when squeezed and by −48 meV when stretched, so its dE/d ln V is −2.34 eV and its dE/dP is 13.1 meV per GPa."]}, "run_times": {"this_property": ["r²SCAN relaxation in a fixed cell, 7 runs (13 atoms, 300 k-points): from 7 s (2 steps) to 19 s (5 steps) on 16 vCPUs (AMD EPYC), summing to 88 s.", "r²SCAN single point with band energies, 3 runs (13 atoms, bands at 66 k-points): from 10 s (80 k-points) to 10 s (81 k-points) on 4 vCPUs (AMD EPYC), summing to 30 s.", "Together these used 25 vCPU-minutes."]}}